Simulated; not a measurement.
{"reaction": "[MoO(H₂O)₅]²⁺ + e⁻ ⇌ [Mo(OH)₂(H₂O)₄]⁺", "what": "Reduction of Mo(IV) with only water's ligands, at a net charge of +2, to Mo(III), with no proton", "about": "An equilibrium in water at 25 °C and infinite dilution, of the sort that decides what wet etches, cleans and polishes dissolve and keep in solution. A complex here has one central atom, and is given in its lowest form found, with whatever number of bound waters that has. Ions and ligands are crossed to fill series, so many of these species would really precipitate, polymerise or react further, or form too slowly to be seen, and none of that is considered.", "series": ["Reduction of M(IV) with only water's ligands, at a net charge of +2, to M(III), with no proton", "Reduction of Mo(IV) with only water's ligands, at a net charge of q, to Mo(III), with no proton"], "method": {"solvent": "There are two models of the water, both inside a continuum. The fuller one gives each solute 12 explicit outer waters, beyond any that are bound to its centre. The other has no outer waters. The continuum has no hydrogen bonds, and hydrates small or highly charged ions too weakly, so without outer waters a reaction that neutralises charge is often too favourable by many powers of ten.", "structures": "The learned potential OrbMol-v2, with a cheap continuum and corrections from DFT, searched the number of bound waters, the donors, the protons' places, the shape and the conformation. The lowest forms were then relaxed in B3LYP-D4 by PySCF, in C-PCM water with SMD's radii, with def2-SVP on H to F, def2-TZVP on heavier atoms (less the main groups' f functions), and diffuse functions on N, chalcogens and halogens. They were ranked by their free energy in ωB97M-V, the main method, less 8 kJ/mol for each bound water, which is our estimate of its gain from outer waters. The lowest was given outer waters, as were any close second and any likely form with one or two more bound waters, which may last only among outer ones. The lowest of those was then taken, by that method and the potential's vibrations, or by DFT's own where those were in doubt. It's used in every method. The model with no outer waters uses the form from which that cluster was begun, which needn't be its own lowest. Except under its clusters, a species is described below as it is with no outer waters.", "outer_waters": "The learned potential searched about 250 arrangements of the outer waters on that form, and B3LYP-D4 relaxed the whole of the likeliest cluster in which the solute keeps its protons and ligands. Its vibrations are from one-sided differences of DFT's forces, less the potential's estimate of their anharmonic error. A solute X has the chemical potential of X(H₂O)₁₂, less that of (H₂O)₁₂ at a twelfth of the liquid's concentration. One minimum so stands for the liquid's many arrangements. Bound waters may come off as it relaxes, which leaves more than 12 outer ones, and those further ones are subtracted at water's own chemical potential. The solute's conformation isn't searched again among the waters, so it may keep an inner hydrogen bond that they would really open. A free ligand, or an ion with only water's ligands, usually has the mean of two or three independent searches. Any CCSD(T) value with outer waters is ωB97M-V's, plus what CCSD(T) changes in the reaction without them, in which each proton is for this counted as H₃O⁺ less H₂O. There is none if a species has another form among the waters.", "free_energies": "All methods share the terms for nuclear motion: a rigid rotor with B3LYP-D4's unscaled harmonic vibrations, from differences of its forces, with Grimme's free-rotor entropy for modes under about 100 cm⁻¹. Small imaginary wavenumbers, which waters' nearly free turns often give, count as real. The terms include the spin's multiplicity and the symmetry number, which for a complex and its clusters is that of its donors on the nearest ideal polyhedron, halved if it's chiral and its ligand isn't. A linear complex has the whole molecule's, if that is larger. Other forms, conformers and orbital degeneracy aren't counted. Solutes are at 1 mol/L, and water is the pure liquid.", "stand_ins": "So it searched again, with a closed-shell element standing in for the centre, for the outer waters of [MoO(H₂O)₅]²⁺, and for the outer waters of [Mo(OH)₂(H₂O)₄]⁺. DFT relaxed both results with the real element, and the second was taken if it was clearly lower or a new form.", "energies": "Final energies are single points by PySCF, in the def2-TZVPD basis with density fitting, in SMD's continuum of water at 25 °C, with SMD18's radii for Br and I and at least 2 Å for each metal. Elements past Kr have def2's scalar-relativistic core potentials, and there is no other relativity, no spin–orbit coupling and no counterpoise correction. The second continuum is C-PCM, with 1.2 times the van der Waals radii (1.32 Å for H, and at least 2.4 Å for metals) and no surface tensions. The values in a vacuum are on the same structures. There most ions with two or more negative charges don't bind their last electrons, which only the basis holds in. Open shells are unrestricted. Several fillings of the centre's open shell were tried where its levels lie close.", "water": "With outer waters, a water molecule's chemical potential is the step from (H₂O)₁₂ to (H₂O)₁₃, by the means of about 16 searches of each. Without them, it's that of one molecule in the continuum, at 55.34 mol/L.", "protons": "With outer waters, the proton's chemical potential is calculated, as the step from (H₂O)₁₂ to H⁺(H₂O)₁₂. Without them it isn't calculated: its hydration free energy is −1112.5 kJ/mol, which Tissandier and colleagues derived from measurements (as given by Kelly, Cramer and Truhlar, J. Phys. Chem. B 111, 408).", "electrons": "The electron is at the standard hydrogen electrode, with H₂ gas at 1 bar calculated in the same method.", "properties": "Charges, spins and Wiberg's bond orders are of ωB97M-V's orbitals in SMD, in intrinsic atomic orbitals that are built on the free atoms' Hartree–Fock orbitals. The frontier levels are that calculation's too, where the lowest empty one is often a diffuse state, and the dipole is about the centre of mass.", "tests": "Of 464 species that were searched again with twice the starts, 13 came out over 14 kJ/mol lower with outer waters, which is 2.5 powers of ten in a constant, and 13 as much higher. The largest fall was 25 kJ/mol. Of 925 searches of outer waters on ions that had several, 1 ended over 25 kJ/mol above their middle one, or the lower of two. Such a stray is left out, but wouldn't be noticed in a complex with a ligand, which nearly always has only one. In 189 reactions with no outer waters, ωB97M-V/def2-QZVPPD was 2.9 kJ/mol from the main method on average (4.2% of their free energies' mean size). In 189 reactions with no outer waters, ωB97M-V by Psi4 was 0.9 kJ/mol from the main method on average (1.3% of their free energies' mean size).", "runs": "The runs below include those on rival forms, whose warnings needn't apply to the forms that are used."}, "doubts": ["Some of these results are doubtful; see the notes after them."], "results": [{"model": "with 12 outer waters", "equation": "[MoO(H₂O)₅]²⁺ + e⁻ ⇌ [Mo(OH)₂(H₂O)₄]⁺", "known_error": "Against 76 potentials that were measured, or follow from measured constants, ωB97M-V's values with 12 outer waters were 0.20 V off on average (34% of their mean size), with a mean error of +0.12. The other methods' average misses were: PBE0-D3(BJ) 0.19, r²SCAN-D4 0.31, CCSD(T) 0.08 (on 12). Between like-charged cases that differ only in the ion or the ligand, the 104 changes were off by 35% of their measured mean size, and 96% of the 83 of 0.2 V or more had the right sign. Within one oxidation state, the 46 changes were off by 14% of their measured mean size, and 100% of the 35 of 0.2 V or more had the right sign. The check of ωB97M-V, whose marks were 0.3 V, 50% and 85%, was passed. For the 13 with this case's charges, the mean error was +0.08, with a standard deviation of 0.17. For the 47 with only water's ligands, the mean error was +0.14, with a standard deviation of 0.27. Too few have this ion to give an error for those.", "scatter": "Independent searches of one solute's outer waters scatter by about 6 kJ/mol, which here is a standard deviation of about 0.05 in the value.", "standard potential against the hydrogen electrode, in V": {"ωB97M-V": -0.09, "PBE0-D3(BJ)": 0.2, "r²SCAN-D4": 0.11}, "agreement": "The 3 methods differ in sign, and span 0.29. They share the structures and the model of the water, whose errors aren't in that spread."}, {"model": "with no outer waters", "equation": "[MoO(H₂O)₅]²⁺ + e⁻ ⇌ [Mo(OH)₂(H₂O)₄]⁺", "known_error": "Against 76 potentials that were measured, or follow from measured constants, ωB97M-V's values with no outer waters were 0.47 V off on average (83% of their mean size), with a mean error of +0.43. The other methods' average misses were: PBE0-D3(BJ) 0.36, r²SCAN-D4 0.27, LC-ωPBE-D3(BJ) 0.44, CCSD(T) 0.29 (on 12). Between like-charged cases that differ only in the ion or the ligand, the 104 changes were off by 29% of their measured mean size, and 99% of the 83 of 0.2 V or more had the right sign. Within one oxidation state, the 46 changes were off by 18% of their measured mean size, and 100% of the 35 of 0.2 V or more had the right sign. The check of ωB97M-V, whose marks were 0.3 V, 50% and 85%, was missed. For the 13 with this case's charges, the mean error was +0.54, with a standard deviation of 0.17. For the 47 with only water's ligands, the mean error was +0.43, with a standard deviation of 0.37. Too few have this ion to give an error for those.", "standard potential against the hydrogen electrode, in V": {"ωB97M-V": -0.1, "PBE0-D3(BJ)": -0.12, "r²SCAN-D4": -0.15, "LC-ωPBE-D3(BJ)": -0.02}, "agreement": "The 4 methods agree in sign, and span 0.13, or 130% of ωB97M-V's value. They share the structures and the model of the water, whose errors aren't in that spread.", "in_another_continuum": {"ωB97M-V in C-PCM": 0.11}}], "free_energy's_parts_kJ_per_mol, with H₂ as the reductant": {"ωB97M-V energy in a vacuum": 513.8, "ωB97M-V SMD solvation": 650.7, "the protons' cited hydration": -1112.5, "B3LYP-D4 nuclear motion, with spin and symmetry": -42.5, "total with no outer waters": 9.5, "ωB97M-V change to the model with outer waters": -1.1, "total with 12 outer waters": 8.4}, "species": [{"species": "[MoO(H₂O)₅]²⁺", "spin": "singlet", "spins_tried": ["triplet", "singlet"], "coordination_number": 6, "shape": "distorted octahedral", "opposite_each_other": ["H₂O and H₂O", "H₂O and H₂O", "H₂O and O"], "bonds_to_the_centre": [{"donor": "O", "B3LYP-D4_lengths_Å": [1.669], "ωB97M-V_bond_orders": [2.06]}, {"donor": "H₂O", "B3LYP-D4_lengths_Å": [2.109, 2.109, 2.117, 2.119, 2.362], "ωB97M-V_bond_orders": [0.37, 0.37, 0.37, 0.36, 0.18]}], "ωB97M-V_charges_e": {"Mo": 1.48, "H₂O, on average": 0.21, "O": -0.52}, "most_positive_proton": {"on": "O", "ωB97M-V_charge_e": 0.449, "B3LYP-D4_bond_length_Å": 0.973}, "ωB97M-V_levels_eV": {"highest filled": -8.627, "lowest empty": 0.321}, "ωB97M-V_dipole_D": 14.2, "ωB97M-V_SMD_solvation_energy_kJ_per_mol": -1026.8, "B3LYP-D4_zero_point_energy_kJ_per_mol": 335.9, "symmetry_number": 4, "searched": {"relaxations by the learned potential": 660, "constitutions ranked by DFT": 28, "forms that DFT began to relax": 23}, "other_forms": [{"form": "[Mo(OH)₂(H₂O)₄]²⁺", "spin": "triplet", "shape": "octahedral", "donors": {"H₂O": 4, "OH": 2}, "free_energy_above_it_with_no_outer_waters_kJ_per_mol": {"ωB97M-V": 27.3, "PBE0-D3(BJ)": 6.1, "r²SCAN-D4": -10.5, "LC-ωPBE-D3(BJ)": 8.5}}], "B3LYP-D4_harmonic_wavenumbers_cm⁻¹": "60 106 113 135 140 157 180 184 228 233 240 252 267 276 289 307 326 328 342 354 419 435 438 442 510 657 696 725 730 1012 1576 1589 1591 1596 1601 3716 3718 3718 3721 3747 3790 3794 3794 3798 3824", "B3LYP-D4_atoms_Å": "Mo 0.000 0.000 0.000; O -0.952 -1.802 0.540; O 0.582 1.635 -1.198; O -1.821 1.005 0.403; O 1.503 -1.145 -0.955; O -1.130 -0.524 -2.007; O 0.801 0.361 1.419; H -2.071 1.828 -0.052; H 2.006 -0.807 -1.715; H -1.261 0.198 -2.644; H -0.656 -2.672 0.222; H -0.015 2.374 -1.409; H -1.904 -1.858 0.730; H 1.429 -2.110 -1.054; H 1.229 1.557 -1.920; H -1.988 -0.974 -1.938; H -2.639 0.519 0.606", "its_clusters_with_outer_waters": [{"hydrogen_bonds_given_to_the_outer_waters": 10, "hydrogen_bonds_taken_from_them": 1, "ωB97M-V_charge_on_them_e": 0.65, "B3LYP-D4_bonds_to_the_centre_Å": {"O": [1.677], "H₂O": [2.113, 2.118, 2.12, 2.122, 2.43]}, "ωB97M-V_chemical_potential_less_that_with_no_outer_waters_kJ_per_mol": -46.0}, {"hydrogen_bonds_given_to_the_outer_waters": 10, "hydrogen_bonds_taken_from_them": 1, "ωB97M-V_charge_on_them_e": 0.72, "B3LYP-D4_bonds_to_the_centre_Å": {"O": [1.68], "H₂O": [2.111, 2.119, 2.123, 2.124, 2.39]}, "ωB97M-V_chemical_potential_less_that_with_no_outer_waters_kJ_per_mol": -48.3}, {"hydrogen_bonds_given_to_the_outer_waters": 9, "hydrogen_bonds_taken_from_them": 1, "ωB97M-V_charge_on_them_e": 0.66, "B3LYP-D4_bonds_to_the_centre_Å": {"O": [1.679], "H₂O": [2.111, 2.119, 2.124, 2.131, 2.396]}, "ωB97M-V_chemical_potential_less_that_with_no_outer_waters_kJ_per_mol": -40.1}], "the_first_cluster's_B3LYP-D4_atoms_Å": "Mo 0.000 0.000 0.000; O -0.920 -1.741 0.792; O 0.303 1.579 -1.372; O -1.646 1.100 0.759; O 1.069 -1.260 -1.325; O -1.679 -0.480 -1.689; O 1.157 0.315 1.173; H -1.930 1.864 0.194; H 1.294 -0.877 -2.208; H -2.424 0.151 -1.705; H -0.788 -2.556 0.243; H -0.471 2.198 -1.480; H -1.884 -1.624 1.009; H 0.702 -2.179 -1.422; H 0.685 1.333 -2.251; H -2.093 -1.366 -1.640; H -2.434 0.537 0.998; O -3.393 -0.837 1.239; H -3.934 -0.935 2.059; H -4.003 -0.940 0.465; O -4.876 -1.089 -1.050; H -4.627 -0.268 -1.528; H -4.333 -1.781 -1.476; O 1.351 0.317 -3.509; H 0.577 0.063 -4.067; H 2.085 0.522 -4.108; O -1.979 2.900 -1.193; H -2.159 3.872 -1.199; H -2.701 2.456 -1.695; O -1.093 -0.463 -4.406; H -1.112 -1.372 -4.745; H -1.286 -0.540 -3.442; O -3.939 1.292 -2.314; H -3.829 1.188 -3.298; H -4.738 1.828 -2.194; O -3.409 0.959 -4.942; H -2.587 0.416 -4.867; H -4.043 0.398 -5.412; O -4.797 -1.076 3.590; H -5.563 -0.482 3.647; H -5.166 -1.961 3.740; O -2.917 -3.025 -2.051; H -3.342 -3.768 -1.592; H -3.077 -3.188 -2.995; O -2.365 5.610 -1.138; H -2.384 6.025 -2.015; H -3.200 5.881 -0.724; O -0.296 -3.526 -1.108; H -0.006 -4.468 -1.034; H -1.143 -3.513 -1.600; O 0.608 -6.087 -0.820; H -0.016 -6.683 -0.375; H 0.817 -6.535 -1.656"}, {"species": "[Mo(OH)₂(H₂O)₄]⁺", "spin": "quartet", "spins_tried": ["quartet"], "ωB97M-V_⟨S²⟩": 3.758, "coordination_number": 6, "shape": "octahedral", "opposite_each_other": ["H₂O and H₂O", "H₂O and OH", "H₂O and OH"], "bonds_to_the_centre": [{"donor": "OH", "B3LYP-D4_lengths_Å": [2.018, 2.02], "ωB97M-V_bond_orders": [0.65, 0.65]}, {"donor": "H₂O", "B3LYP-D4_lengths_Å": [2.185, 2.188, 2.24, 2.241], "ωB97M-V_bond_orders": [0.32, 0.32, 0.26, 0.26]}], "ωB97M-V_charges_e": {"Mo": 1.47, "H₂O, on average": 0.17, "OH, on average": -0.58}, "ωB97M-V_spin_on_the_centre": 2.8, "most_positive_proton": {"on": "O", "ωB97M-V_charge_e": 0.442, "B3LYP-D4_bond_length_Å": 0.973}, "ωB97M-V_levels_eV": {"highest filled": -7.944, "lowest empty": 0.441}, "ωB97M-V_dipole_D": 8.28, "ωB97M-V_SMD_solvation_energy_kJ_per_mol": -376.0, "B3LYP-D4_zero_point_energy_kJ_per_mol": 322.8, "symmetry_number": 2, "searched": {"relaxations by the learned potential": 264, "constitutions ranked by DFT": 7, "forms that DFT began to relax": 6}, "B3LYP-D4_harmonic_wavenumbers_cm⁻¹": "17 39 80 97 107 109 112 132 136 149 156 164 171 176 188 327 334 367 370 403 420 468 480 512 548 588 599 626 652 707 724 1578 1580 1586 1589 3720 3722 3734 3736 3783 3785 3791 3794 3809 3809", "B3LYP-D4_atoms_Å": "Mo 0.000 0.000 0.000; O -1.098 -1.786 0.625; O 0.930 1.899 -0.551; O 1.486 -0.374 1.316; O -1.170 1.147 1.528; O 0.907 -1.018 -1.488; O -1.610 0.470 -1.487; H -0.845 -2.142 1.494; H -1.043 -2.537 0.008; H 0.804 2.185 -1.472; H 1.886 1.959 -0.381; H 1.354 0.047 2.179; H -0.814 2.013 1.790; H -1.388 0.689 2.357; H 1.765 -1.397 -1.243; H -2.533 0.401 -1.189; H -1.568 -0.006 -2.333", "its_clusters_with_outer_waters": [{"hydrogen_bonds_given_to_the_outer_waters": 10, "hydrogen_bonds_taken_from_them": 5, "ωB97M-V_charge_on_them_e": 0.26, "B3LYP-D4_bonds_to_the_centre_Å": {"OH": [2.071, 2.077], "H₂O": [2.15, 2.182, 2.189, 2.195]}, "ωB97M-V_chemical_potential_less_that_with_no_outer_waters_kJ_per_mol": -50.9}, {"hydrogen_bonds_given_to_the_outer_waters": 9, "hydrogen_bonds_taken_from_them": 7, "ωB97M-V_charge_on_them_e": 0.19, "B3LYP-D4_bonds_to_the_centre_Å": {"OH": [2.068, 2.084], "H₂O": [2.157, 2.175, 2.189, 2.222]}, "ωB97M-V_chemical_potential_less_that_with_no_outer_waters_kJ_per_mol": -52.7}, {"hydrogen_bonds_given_to_the_outer_waters": 9, "hydrogen_bonds_taken_from_them": 5, "ωB97M-V_charge_on_them_e": 0.25, "B3LYP-D4_bonds_to_the_centre_Å": {"OH": [2.079, 2.084], "H₂O": [2.151, 2.167, 2.174, 2.198]}, "ωB97M-V_chemical_potential_less_that_with_no_outer_waters_kJ_per_mol": -55.3}], "the_first_cluster's_B3LYP-D4_atoms_Å": "Mo 0.000 0.000 0.000; O -1.082 -1.829 0.496; O 1.061 1.808 -0.478; O 1.632 -0.643 1.100; O -0.986 0.878 1.745; O 0.734 -0.855 -1.745; O -1.743 0.643 -1.169; H -0.668 -2.277 1.273; H -1.038 -2.466 -0.269; H 0.696 2.371 -1.219; H 1.310 2.409 0.272; H 1.961 0.014 1.743; H -1.044 1.867 1.799; H -0.695 0.551 2.634; H 1.696 -1.009 -1.695; H -2.643 0.252 -0.955; H -1.584 0.596 -2.143; O -4.867 2.468 0.005; H -5.032 2.673 0.938; H -3.993 2.882 -0.199; O -0.003 3.175 -2.516; H -0.225 2.368 -3.033; H -0.838 3.428 -2.075; O -0.044 -0.159 4.062; H 0.107 -1.089 3.763; H -0.558 -0.205 4.882; O -4.166 -0.134 -0.508; H -4.500 0.762 -0.245; H -4.159 -0.657 0.308; O -1.014 3.581 1.750; H -0.031 3.676 1.792; H -1.371 4.060 2.513; O -2.311 3.318 -0.699; H -2.097 2.369 -0.848; H -1.855 3.530 0.145; O 3.472 -1.215 -0.753; H 2.849 -1.029 0.008; H 3.710 -2.149 -0.662; O 0.487 -2.419 2.644; H 1.081 -1.828 2.081; H 0.995 -3.214 2.859; O 1.671 3.305 1.676; H 2.386 3.958 1.655; H 1.933 2.615 2.340; O -0.608 -3.140 -1.788; H -1.321 -3.086 -2.441; H -0.057 -2.312 -1.922; O -0.475 0.626 -3.549; H -0.654 0.188 -4.393; H 0.108 0.009 -3.011; O 2.209 1.211 3.285; H 2.949 1.173 3.909; H 1.444 0.784 3.737"}], "notes_on_the_results": {"doubts": ["[MoO(H₂O)₅]²⁺: In a cluster with outer waters: It has an imaginary wavenumber of 143i cm⁻¹, which was counted as real, so it may not be a minimum."]}, "run_times": ["a search by a learned potential (OrbMol-v2, with a cheap continuum), with single points by B3LYP-D4 in C-PCM water in PySCF, 4 runs (3 to 20 atoms): 18 to 316 s each on 8 vCPUs (AMD EPYC).", "relaxation of the likeliest forms by B3LYP-D4 in C-PCM water, in PySCF, 6 runs (17 to 20 atoms): 394 to 682 s each on 8 vCPUs (AMD EPYC, Intel Xeon).", "a search by a learned potential (OrbMol-v2, with a cheap continuum), with single points and forces by B3LYP-D4 in C-PCM water in PySCF, 4 runs (17 to 20 atoms): 149 to 366 s each on 8 vCPUs (AMD EPYC, Intel Xeon).", "relaxation of the likeliest forms by B3LYP-D4 in C-PCM water, in PySCF (3 atoms): 17 s on 4 vCPUs (AMD EPYC).", "vibrations by B3LYP-D4 in C-PCM water, in PySCF, 2 runs (2 to 3 atoms): 5 to 7 s each on 4 vCPUs (AMD EPYC).", "def2-TZVPD single points in PySCF, in four functionals in SMD water, and in ωB97M-V also in C-PCM and a vacuum, 13 runs (2 to 17 atoms): 5 to 636 s each on 4 vCPUs (AMD EPYC, Intel Xeon).", "vibrations by B3LYP-D4 in C-PCM water, in PySCF, 4 runs (17 atoms): 208 to 411 s each on 16 vCPUs (AMD EPYC, Intel Xeon).", "a search of outer waters by a learned potential (OrbMol-v2, with a cheap continuum), 6 runs (53 atoms): 542 to 1,536 s each on 32 vCPUs (AMD EPYC, Intel Xeon).", "relaxation with outer waters by B3LYP-D4 in C-PCM water, in PySCF, 12 runs (53 atoms): 726 to 1,459 s each on 16 vCPUs (AMD EPYC, Intel Xeon).", "a search of outer waters by a learned potential (OrbMol-v2, with a cheap continuum), with a closed-shell stand-in for the centre, 6 runs (53 atoms): 849 to 1,595 s each on 32 vCPUs (AMD EPYC, Intel Xeon).", "vibrations with outer waters by B3LYP-D4 in C-PCM water, in PySCF, 15 runs (53 atoms): 1,272 to 2,308 s each on 32 vCPUs (AMD EPYC, Intel Xeon).", "def2-TZVPD single points in PySCF, in three functionals in SMD water, 6 runs (53 atoms): 1,274 to 1,641 s each on 16 vCPUs (AMD EPYC, Intel Xeon).", "relaxation by B3LYP-D4 in C-PCM water, in PySCF (2 atoms): 17 s on 4 vCPUs (AMD EPYC)."]}